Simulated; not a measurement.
{"what": "The passage of one Ti atom through monolayer 1H-WS₂ with a vacancy of one W and three of its S neighbours (cut from the upper face).", "series": ["Metals through monolayer 1H-WS₂ with a vacancy of one W and three of its S neighbours (cut from the upper face) (the metal changes)", "Ti through openings in monolayer 1H-WS₂ (the opening changes)"], "method": "Plane-wave PAW DFT in our DFT code, with a smooth cutoff about 360 eV, Gaussian smearing of 0.01 eV, a dipole correction and a search for lower electronic states at each minimum and top. Structures, and every value that names no other method, are from r²SCAN+rVV10 on Γ alone, at its own lattice constant. The values of HSE06+rVV10, rev-vdW-DF2, RPBE are single points at those structures, and not their own minima or saddles. HSE06's rVV10 has our DFT code's own fitted damping. RPBE has no dispersion. Each value under energies includes the change that r²SCAN+rVV10 gave on a Γ-centred 3×3 k-mesh. The periodic cell is neutral, with one guest, and the sheet free-standing, with no substrate, metal film or field. Energies are static, with no zero-point or thermal terms, and with collinear spin and no spin–orbit coupling.", "search": "The learned potential PET-MAD-S 1.6 proposed the structures: it dropped the atom on up to ten spots of each face (or of one, where they're alike) and put it at 16 random places in the sheet, all within 2.4 Å of the defect's middle, and relaxed 11 ways through, of which 1 had its minima relaxed in DFT. The minima and tops given here were then relaxed in r²SCAN+rVV10, with every atom free and the cell fixed, the tops by a climbing elastic band. The atom was also dropped into the widest channel, and straight over the potential's best landing, in r²SCAN+rVV10 itself. The path is the lowest over all those hops, which may be joined through copies by symmetry. Hops that looked far lower than the highest weren't climbed. No path was tried on which the atom stays behind in place of one of the sheet's, so a lower route may exist.", "lab_check": "The barriers are unchecked, as we found no measured one for a metal's passage through a known opening. Against related measurements, mostly on supported sheets or bulk crystals, r²SCAN+rVV10 missed two of our marks. Taking a top under the free atom's energy plus 0.3 eV as passable, it gave 4 of 5 reported outcomes (3 of them inferred with DFT's help), but not the only one that was blocked, Au at bilayer silica. For K on graphene it gave a binding 46% (0.46 eV) stronger, and a height just over 7% lower, than those on graphite, against marks of 25% and 7%. It met our marks on 6 bond lengths in graphene's holes (1.2% off on average; 4 are EXAFS fits of N-doped carbon powders) and on adatoms' sites and magnetism (5 of 6 right, but not Co's site).", "known_errors": "The search can miss a lower path or minimum. A second one, with other random starts and twice the effort, moved 5 of 58 random cases' barriers by over 0.1 eV: one down by 0.4 eV (53%), and four up by 8 to 14%. Another learned potential led DFT to a barrier over 0.1 eV lower in 2 of 27 (by 4 to 5%), and to such a deeper minimum in 1 of 28 (by 7% of its binding). Cells about twice as large moved 10 barriers by 0.05 eV on average (1.5% of their mean, but 45% of the smallest), and their binding energies by up to 7%, though the cases that depend most on the k-mesh weren't among them. In 4 cases VASP, on the same structures, differed by up to 0.02 eV in the barrier (at most 8%) and up to 0.13 eV in the binding energy (29% of that one).", "definitions": "A minimum counts if the guest has pulled none of the sheet's atoms from its place and lies within 3.2 Å of the defect's axis, or else only where no other was found. A landing is the lowest such one that an atom dropped from that side relaxed into, which can lie within the sheet, or at which the proposed paths stopped at over 2.1 Å from the middle on that side, if the way from there has the same top. A barrier is the path's top over that landing, so it leaves out the energy to get away again afterwards. The binding energy is the free atom's and the empty sheet's, less that of the deepest minimum that counts, which needn't lie on the path. A height is over the sheet's middle plane, as that lies about the atom. The solid metal is hcp Ti.", "empty_sheet": {"cell": "W26S51", "unstrained_lattice_constant_A": 3.17, "faces_are_alike": false, "widest_straight_channel_radius_to_the_nuclei_A": 1.7, "cell_moment_muB": {"r²SCAN+rVV10": 0.0, "HSE06+rVV10": 0.0, "rev-vdW-DF2": 0.0, "RPBE": 0.0}, "highest_filled_and_lowest_empty_level_from_the_upper_vacuum_eV": {"r²SCAN+rVV10": [-5.67, -4.69], "HSE06+rVV10": [-5.92, -4.55]}, "about": "This is the lowest form that was found from starts near the plain cut. One whose atoms have hopped to other sites could be lower.", "largest_move_as_the_opening_relaxed_A": 2.45, "rebuilt": "Its lowest form that was found, which is used here, has moved one S from a height of -1.6 to 0.8 Å."}, "free_atom_moment_muB": {"r²SCAN+rVV10": 4.0, "HSE06+rVV10": 2.0, "rev-vdW-DF2": 3.47, "RPBE": 3.67}, "outcome": "A negative barrier means that those single points put the top's structure under the landing's, so that they show no barrier at that structure. In r²SCAN+rVV10 the opening holds the atom 5.2 eV more tightly than the perfect sheet does, so getting away costs more than passing.", "energies": {"barrier_from_above_eV": {"r²SCAN+rVV10": 0.03, "HSE06+rVV10": 0.07, "rev-vdW-DF2": 0.0, "RPBE": -0.03}, "barrier_from_below_eV": {"r²SCAN+rVV10": 0.08, "HSE06+rVV10": 0.1, "rev-vdW-DF2": 0.0, "RPBE": 0.04}, "binding_energy_eV": {"r²SCAN+rVV10": 7.04, "HSE06+rVV10": 6.95, "rev-vdW-DF2": 7.36, "RPBE": 6.74}, "top_over_the_free_atom_eV": {"r²SCAN+rVV10": -6.93, "HSE06+rVV10": -6.79, "rev-vdW-DF2": -7.35, "RPBE": -6.69}, "top_over_the_deepest_minimum_eV": {"r²SCAN+rVV10": 0.12, "HSE06+rVV10": 0.16, "rev-vdW-DF2": 0.01, "RPBE": 0.05}, "deepest_minimum_over_the_solid_metal_eV": {"r²SCAN+rVV10": -2.17}, "top_over_the_solid_metal_eV": {"r²SCAN+rVV10": -2.05}, "deepest_minimum_over_an_adatom_on_the_perfect_sheet_eV": {"r²SCAN+rVV10": -5.17, "HSE06+rVV10": -5.3, "rev-vdW-DF2": -5.19, "RPBE": -5.2}, "top_over_an_adatom_on_the_perfect_sheet_eV": {"r²SCAN+rVV10": -5.05, "HSE06+rVV10": -5.14, "rev-vdW-DF2": -5.19, "RPBE": -5.15}}, "agreement": {"barrier_from_above": "The 4 functionals span 0.10 eV, and differ in sign.", "binding_energy": "The 4 functionals span 0.62 eV (9% of r²SCAN+rVV10's value), and agree on the sign.", "top_over_the_free_atom": "The 4 functionals span 0.66 eV (10% of r²SCAN+rVV10's value), and agree on the sign."}, "landing_from_above": {"height_A": -0.06, "nearest_neighbours_A": {"S": [2.31, 2.31, 2.35], "W": [2.83, 2.83, 3.14, 3.14]}, "guest_hirshfeld_moment_muB": 0.0, "guest_bader_charge_e": 1.47, "largest_move_of_a_sheet_atom_A": 0.52, "cell_moment_muB": {"r²SCAN+rVV10": 0.0, "HSE06+rVV10": 0.0, "rev-vdW-DF2": 0.0, "RPBE": 0.0}, "highest_filled_and_lowest_empty_level_from_the_upper_vacuum_eV": {"r²SCAN+rVV10": [-5.81, -5.37], "HSE06+rVV10": [-6.07, -5.25]}}, "landing_from_below": {"height_A": -0.19, "nearest_neighbours_A": {"S": [2.32, 2.33, 2.34], "W": [3.06, 3.06, 3.15, 3.16, 3.16, 3.16]}, "guest_hirshfeld_moment_muB": 0.29, "guest_bader_charge_e": 1.45, "largest_move_of_a_sheet_atom_A": 0.75, "cell_moment_muB": {"r²SCAN+rVV10": 2.0, "HSE06+rVV10": 2.0, "rev-vdW-DF2": 2.0, "RPBE": 2.0}, "highest_filled_and_lowest_empty_level_from_the_upper_vacuum_eV": {"r²SCAN+rVV10": [-5.8, -5.5], "HSE06+rVV10": [-6.03, -5.45]}}, "deepest_minimum": {"height_A": -0.17, "nearest_neighbours_A": {"S": [2.3, 2.33, 2.35], "W": [2.92, 2.98, 3.12, 3.15, 3.31, 3.33]}, "guest_hirshfeld_moment_muB": 0.42, "guest_bader_charge_e": 1.47, "largest_move_of_a_sheet_atom_A": 0.64, "cell_moment_muB": {"r²SCAN+rVV10": 2.0, "HSE06+rVV10": 2.0, "rev-vdW-DF2": 2.0, "RPBE": 2.0}, "highest_filled_and_lowest_empty_level_from_the_upper_vacuum_eV": {"r²SCAN+rVV10": [-5.8, -5.44], "HSE06+rVV10": [-6.06, -5.27]}}, "top_of_the_path": {"height_A": -0.17, "nearest_neighbours_A": {"S": [2.31, 2.32, 2.36], "W": [2.93, 2.96, 3.1, 3.17, 3.29, 3.31]}, "guest_hirshfeld_moment_muB": 0.15, "guest_bader_charge_e": 1.47, "largest_move_of_a_sheet_atom_A": 0.58, "cell_moment_muB": {"r²SCAN+rVV10": 0.0, "HSE06+rVV10": 2.0, "rev-vdW-DF2": 0.0, "RPBE": 0.0}, "highest_filled_and_lowest_empty_level_from_the_upper_vacuum_eV": {"r²SCAN+rVV10": [-5.81, -5.67], "HSE06+rVV10": [-6.04, -5.55]}, "energy_of_bending_the_sheet_alone_eV": 1.73}, "path": {"about": "From above to below, in r²SCAN+rVV10, without the finer mesh. Energies count from the landing from above, and the images' include the smearing's entropy.", "steps": [{"minimum_eV": 0.0, "height_A": -0.06, "nearest_neighbours_A": {"S": [2.31, 2.31, 2.35], "W": [2.83, 2.83, 3.14, 3.14]}}, {"hop": "a copy of another by symmetry", "top_eV": 0.02, "images_height_A": [-0.06, -0.15, -0.17, -0.19, -0.17], "images_eV": [0.0, 0.01, 0.02, -0.07, -0.08], "images_cell_moment_muB": [0.0, 0.0, 0.0, 2.0, 2.0]}, {"minimum_eV": -0.04, "height_A": -0.19, "nearest_neighbours_A": {"S": [2.32, 2.33, 2.34], "W": [3.06, 3.06, 3.15, 3.16, 3.16, 3.16]}}], "crosses_this_far_from_the_axis_A": 0.4, "higher_paths_tops_eV": [1.48]}, "structures": {"about": "Cartesian positions in Å, from r²SCAN+rVV10, of the guest and of 24 of the sheet's atoms about its way.", "cell": [[14.265, 8.236, 0.0], [-14.265, 8.236, 0.0], [0.0, 0.0, 17.0]], "empty": ["W 3.17 0.02 -0.01", "S -2.96 1.71 1.44", "S -3.17 1.83 -1.69", "S 1.16 -0.67 0.84", "W -1.57 2.78 -0.19", "S 0.06 1.61 -1.25", "S -1.55 4.51 1.47", "S -1.60 4.61 -1.67", "W 1.62 2.80 -0.10", "S 3.09 1.85 1.53", "S 3.17 1.78 -1.62", "S 1.56 4.56 1.51", "S 1.63 4.58 -1.64", "W -1.62 -2.80 -0.10", "S -0.05 -3.60 1.53", "S 0.05 -3.64 -1.62", "W 1.57 -2.75 -0.01", "S 3.10 -3.64 1.56", "S -3.17 -3.63 1.51", "S -3.15 -3.70 -1.64", "S -4.68 -0.91 1.47", "S -4.79 -0.91 -1.67", "W -3.19 -0.04 -0.19", "S -1.36 -0.86 -1.25"], "landing_from_above": ["Ti -0.31 0.18 -0.12", "W 3.19 0.02 0.04", "S -2.98 1.72 1.44", "S -3.19 1.84 -1.69", "S 1.38 -0.79 1.20", "W -1.53 2.72 -0.18", "S 0.04 1.79 -1.74", "S -1.54 4.48 1.46", "S -1.60 4.59 -1.67", "W 1.52 2.73 -0.10", "S 3.07 1.87 1.53", "S 3.14 1.78 -1.59", "S 1.52 4.52 1.49", "S 1.61 4.55 -1.63", "W -1.61 -2.68 -0.10", "S -0.08 -3.60 1.53", "S 0.03 -3.61 -1.59", "W 1.58 -2.78 0.04", "S 3.12 -3.67 1.60", "S -3.15 -3.58 1.49", "S -3.14 -3.67 -1.63", "S -4.65 -0.90 1.46", "S -4.78 -0.91 -1.67", "W -3.13 -0.03 -0.18", "S -1.53 -0.93 -1.74"], "landing_from_below": ["Ti 0.03 -0.02 -0.15", "W 3.09 -0.01 0.02", "S -2.99 1.73 1.45", "S -3.18 1.83 -1.68", "S 1.40 -0.81 1.54", "W -1.55 2.72 -0.17", "S 0.06 1.77 -1.66", "S -1.54 4.48 1.46", "S -1.60 4.57 -1.66", "W 1.57 2.74 -0.12", "S 3.09 1.84 1.52", "S 3.16 1.76 -1.60", "S 1.55 4.52 1.49", "S 1.62 4.56 -1.65", "W -1.59 -2.73 -0.12", "S -0.05 -3.60 1.52", "S 0.05 -3.62 -1.60", "W 1.55 -2.67 0.02", "S 3.10 -3.63 1.58", "S -3.14 -3.61 1.49", "S -3.14 -3.68 -1.65", "S -4.65 -0.91 1.46", "S -4.76 -0.90 -1.66", "W -3.12 -0.02 -0.17", "S -1.51 -0.93 -1.66"], "deepest_minimum": ["Ti -0.18 -0.08 -0.18", "W 3.13 0.01 0.03", "S -2.99 1.71 1.45", "S -3.18 1.83 -1.68", "S 1.38 -0.80 1.43", "W -1.56 2.72 -0.16", "S 0.06 1.75 -1.61", "S -1.55 4.48 1.48", "S -1.60 4.57 -1.66", "W 1.59 2.75 -0.10", "S 3.10 1.86 1.54", "S 3.17 1.77 -1.59", "S 1.55 4.53 1.50", "S 1.62 4.56 -1.64", "W -1.60 -2.70 -0.14", "S -0.07 -3.59 1.51", "S 0.04 -3.62 -1.61", "W 1.55 -2.70 0.02", "S 3.10 -3.64 1.58", "S -3.14 -3.59 1.47", "S -3.15 -3.69 -1.66", "S -4.63 -0.91 1.46", "S -4.76 -0.90 -1.67", "W -3.10 -0.04 -0.18", "S -1.56 -0.97 -1.79"], "top_of_the_path": ["Ti -0.17 0.07 -0.20", "W 3.13 0.00 0.04", "S -2.95 1.70 1.44", "S -3.17 1.83 -1.67", "S 1.36 -0.80 1.37", "W -1.52 2.71 -0.17", "S 0.04 1.79 -1.74", "S -1.54 4.47 1.47", "S -1.60 4.57 -1.66", "W 1.54 2.74 -0.11", "S 3.07 1.86 1.52", "S 3.14 1.77 -1.60", "S 1.53 4.52 1.49", "S 1.61 4.56 -1.64", "W -1.60 -2.68 -0.13", "S -0.08 -3.58 1.51", "S 0.04 -3.61 -1.60", "W 1.57 -2.72 0.04", "S 3.10 -3.65 1.59", "S -3.14 -3.58 1.48", "S -3.14 -3.67 -1.65", "S -4.64 -0.91 1.46", "S -4.76 -0.90 -1.67", "W -3.10 -0.05 -0.18", "S -1.54 -0.93 -1.77"]}, "run_times": ["relaxation with r²SCAN+rVV10 in our DFT code (3 atoms): 5 s on 8 vCPUs (AMD EPYC).", "starting structures, relaxed by the learned potential PET-MAD-S 1.6 (77 atoms): 60 s on 4 vCPUs (AMD EPYC).", "r²SCAN+rVV10 relaxations in our DFT code, with searches for lower electronic states, 32 runs (77 to 78 atoms): 67 to 1,109 s each on 16 vCPUs (AMD EPYC, Intel Xeon).", "a search for resting places and paths, by the learned potential PET-MAD-S 1.6 (78 atoms): 1,235 s on 8 vCPUs (AMD EPYC).", "r²SCAN+rVV10 climbing elastic band in our DFT code, with a search for lower electronic states at its top, 3 runs (78 atoms): 915 to 3,563 s each on 16 vCPUs (AMD EPYC, Intel Xeon).", "single points in our DFT code, with searches for lower electronic states, by r²SCAN+rVV10, rev-vdW-DF2, RPBE, 6 runs (1 to 78 atoms): 482 to 2,876 s each on 16 vCPUs (AMD EPYC, Intel Xeon).", "HSE06+rVV10 single point in our DFT code, started from r²SCAN+rVV10's, with searches for lower electronic states, 3 runs (77 to 78 atoms): 31 to 47 s each on one H200.", "HSE06+rVV10 single point in our DFT code, started from r²SCAN+rVV10's, with searches for lower electronic states, 2 runs (78 atoms): 1,516 to 2,138 s each on 16 vCPUs (AMD EPYC, Intel Xeon).", "single points in our DFT code, with searches for lower electronic states, by r²SCAN+rVV10 (77 atoms): 321 s on 16 vCPUs (AMD EPYC).", "HSE06+rVV10 single point in our DFT code, started from r²SCAN+rVV10's, with searches for lower electronic states (1 atoms): 19 s on one H100.", "r²SCAN+rVV10 single points of the free atom in our DFT code, from 2 starts of its spin, with searches for lower electronic states (1 atoms): 223 s on 8 vCPUs (Intel Xeon).", "rev-vdW-DF2 single points of the free atom in our DFT code, from 2 starts of its spin, with searches for lower electronic states (1 atoms): 129 s on 8 vCPUs (Intel Xeon).", "RPBE single points of the free atom in our DFT code, from 2 starts of its spin, with searches for lower electronic states (1 atoms): 143 s on 8 vCPUs (Intel Xeon).", "HSE06+rVV10 single points of the free atom in our DFT code, from 2 starts of its spin, with searches for lower electronic states (1 atoms): 151 s on 8 vCPUs (AMD EPYC).", "r²SCAN+rVV10 relaxation of the solid metal in our DFT code (2 atoms): 10 s on 8 vCPUs (AMD EPYC)."]}